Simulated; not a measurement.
{"formula": "Cu3Co(OH)6Cl2", "space_group": "C2/m", "property": "magnetic ground state among collinear orders", "method": {"name": "r²SCAN+U (U = 3 eV on Cu and 2.3 eV on Co)", "program": "dft", "known_error": "On oxides and halides with a U in our tests, it told rightly whether a magnet has a net moment or is an antiferromagnet in 158 of 184, missed measured ordered moments by 0.3 μB on average, and gave an order to 10 of 11 that really have none. Its competing phases and elements may have used any of our builds. Put on one zero, their energies agreed within 0.13 meV per atom in nine of ten, but about one magnetic run in fifty ended in another state."}, "notes": ["The moments are spins alone, and a site's is that within a sphere whose radius is about 0.4 of its atom's shortest bond.", "A label such as Cu2 counts that element's sites, in the structure's order.", "In our tests on ten oxides and oxychlorides of divalent Cu, the gap in r²SCAN with a U missed measured ones by 0.4 eV on average, and was from 1.0 too narrow to 0.4 too wide.", "Where Cu is beyond divalent, the gap and the moments can be false: r²SCAN with a U gave both to LaCuO₃, whose films are paramagnetic metals (Wang et al., arXiv:2504.07369, 2025).", "With a U, an order of the d orbitals can distort a crystal far more than it really does."], "caution": "Some of these results are doubtful; see the notes after them.", "structure": {"cell": {"a": 10.129, "b": 6.873, "c": 6.098, "beta": 116.78}, "sites": [["Cu", "2a", 0, 0, 0], ["Cu", "4f", 0.25, 0.25, 0.5], ["Co", "2c", 0, 0, 0.5], ["O", "4i", 0.2348, 0, 0.6462], ["O", "8j", 0.0417, 0.1904, 0.2679], ["H", "4i", 0.2803, 0, 0.8252], ["H", "8j", 0.0246, 0.3022, 0.7794], ["Cl", "4i", 0.3075, 0, 0.1893]], "relaxed_in": "r²SCAN+U (U = 3 eV on Cu and 2.3 eV on Co)", "starting_structure": "a calculated one from the Open Quantum Materials Database"}, "values": {"magnetic_order": "antiferromagnetic", "kind_of_order_is_decided_in_this_method": true, "net_moment_μB_per_formula_unit": 0.0, "site_moments_μB": {"Cu2": [0.72, -0.72], "Cu1": [0.73, -0.73], "Co": [2.63, -2.63], "O2": [0.07, -0.07, 0.02, -0.02]}, "list_of_orders_from_another_structure_or_filling": [{"order": "another order", "energy_meV_per_magnetic_atom": -258}, {"order": "the ground state's order (spins opposed in 2/3 of the Co–Co pairs at 6.11 Å)", "energy_meV_per_magnetic_atom": -258}, {"order": "spins opposed in 1/3 of the Co–Co pairs at 6.11 Å", "energy_meV_per_magnetic_atom": -250}, {"order": "spins opposed in all of the Co–Co pairs at 6.11 Å", "energy_meV_per_magnetic_atom": -244}, {"order": "parallel spins", "energy_meV_per_magnetic_atom": 0}]}, "ground_state": {"method": "r²SCAN+U", "program": "dft", "energy_above_hull_meV_per_atom": 0}, "notes_on_the_results": {"notes": ["By their coarse meshes of k-points, the list's energies can be several meV off.", "The runs in the list of orders had another structure, spin state or filling of the orbitals than the ground state, so their energies don't measure the coupling of its spins.", "The crystal's structure is within 0.1 Å of space group R-3m.", "The crystal's relaxation began in space group R-3m with 18 atoms in the primitive cell, and didn't keep that symmetry.", "Spins are opposed in half of the Co–Cu2 pairs at 3.06 Å and in none of the Cu1–Cu2 pairs at 3.41 Å. The spins form (010) layers 1.7 Å apart, two up and two down. With its spins parallel, the net moment is 6.00 μB per formula unit, which counts the spin outside the spheres too.", "This is the lowest state found from 23 collinear starts. The list's distances and energies, per Cu or Co atom, are from rougher runs with fewer k-points, on one structure close to the final one. With the two compared states relaxed and with the full k-points, this state lies 14.0 meV per Cu or Co atom below parallel spins. The order that is lowest in the list ends 2.6 meV per Cu or Co atom above this one. The list leaves out further states, from −242 up. In the list, the state at 0 is a metal.", "Parallel spins gain 230 meV per Cu or Co atom when they are relaxed from this order's own structure. The comparison of the orders is with that state.", "The electrons with a U may settle in several states, and this is the lowest that a search found in this cell. The orbitals with a U have less symmetry than the starting structure, and the atoms were free to follow."]}}